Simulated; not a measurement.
{"formula": "InGa3N4", "space_group": "Cm", "property": "point defect", "of": {"defect": "interstitial H"}, "method": {"name": "r²SCAN supercell at one k-point, searched from several starting structures in PBEsol, corrected for its size, and set against HSE06's band edges", "program": "VASP 6.6.1, with our DFT code for the band edges and the permittivity, and pydefect 0.10.1 for the correction", "known_error": "Hydrogen's levels were 0.07 eV from measured ones on average in eight semiconductors; formation energies were 0.5 eV off for Schottky and Frenkel pairs, nearly all in halides, and a like calculation of neutral oxygen vacancies was 0.8 eV off."}, "notes": ["Charges from +1 to −1 were calculated, in a supercell of 72 atoms whose images lie 9.8 Å apart. There, at one mean-value k-point, away from Γ, VASP relaxed eleven defect structures with PBEsol, and then, with r²SCAN, the best at each charge that the defect held. A relaxation stops, often at its first step in the second functional, once it is predicted to gain under 4 meV more in the first or 8 meV in the second, and that gain is counted. One that runs out of steps may have up to 50 meV left. The size correction (after Kumagai and Oba) uses a static permittivity of 10.6 to 11.5 by axis.", "Only its likeliest places were calculated, so a lower one may have been missed. Only the nearest neighbours are listed, so longer bonds may be left out.", "The remaining notes are on the crystal's structure and ground state.", "The gap in r²SCAN is typically 20 to 30% too narrow, by our tests."], "structure": {"cell": {"a": 12.063, "b": 3.266, "c": 5.681, "beta": 117.8}, "sites": [["In", "2a", 0, 0, 0], ["Ga", "2a", 0.2459, 0, 0.5812], ["Ga", "2a", 0.4981, 0, 0.5038], ["Ga", "2a", 0.7542, 0, 0.0913], ["N", "2a", 0.1994, 0, 0.1997], ["N", "2a", 0.4265, 0, 0.7427], ["N", "2a", 0.6864, 0, 0.6925], ["N", "2a", 0.9374, 0, 0.2919]], "relaxed_in": "r²SCAN", "starting_structure": "an ordered model of a disordered alloy, made by putting other elements into a structure from the Materials Project or the Crystallography Open Database and relaxing it with the learned potential PET-OMat"}, "values": {"host_band_gap_eV": 2.18, "stable_charges": [1, 0], "transition_levels": [{"charges": "+1/0", "above_valence_band_eV": 2.16, "below_conduction_band_eV": 0.02, "kind": "shallow donor"}], "formation_energy_with_fermi_level_at_valence_band_top_eV": {"+1": -0.05, "0": 2.11, "-1": 4.82}, "formation_energy_with_fermi_level_in_mid_gap_eV": 1.04, "growth_for_these_energies": {"favours_the_defect": "most", "chemical_potentials_from_elements_at_0_K_eV": {"H": -0.71}, "in_equilibrium_with": ["H₂ gas at 1000 K and 1 bar"]}}, "ground_state": {"method": "r²SCAN", "program": "our DFT code", "energy_above_hull_meV_per_atom": 55, "magnetic_order": "none"}, "notes_on_the_results": {"notes": ["Aligned by the mean electrostatic potential, HSE06's valence-band top lies 0.54 eV below r²SCAN's, and its conduction-band bottom 0.25 eV above r²SCAN's, whose gap is 1.39 eV with the supercell's settings. Unless it is said below, a deep level stays put while those edges move, so its depth changes by that edge's shift.", "The level (+1/0) is shallow: no deeper state of its electron was found by a search that began in PBEsol, and a hydrogen-like model with a calculated band mass of 0.15 free-electron masses binds it by roughly 0.018 eV. No negative state was found to be stable in the gap (though the crossing (+1/−1) lies only 0.25 eV inside the conduction band).", "At a charge of +1, it has 1 N at 1.04 Å.", "At a charge of −1 it or the atoms near it can rearrange, but the best such structure that was found misses being stable by 0.52 eV where it comes nearest: it has 1 Ga at 1.84 Å and 2 In at 1.99 Å.", "H₂ is taken as no richer than at 1000 K and 1 bar, and all else is at 0 K. With the Fermi level less than 0.05 eV above the valence-band top its energy is below zero, so it would form until it had pushed the Fermi level back."]}, "run_times": {"this_property": ["Our DFT code, r²SCAN single point (8 atoms, 96 k-points): 4 s on 4 vCPUs (AMD EPYC).", "Our DFT code, HSE06 single point with band energies (8 atoms, 225 k-points, bands at 1 k-point): 77 s on 16 vCPUs (AMD EPYC).", "Our DFT code, r²SCAN single point with band energies (8 atoms, 225 k-points, bands at 4 k-points): 9 s on 4 vCPUs (AMD EPYC).", "Our DFT code, r²SCAN DFPT Γ-point phonons, permittivity and Born charges with their ground state (8 atoms, 240 k-points, 1,080-point k-mesh for the density and further k-points of its own for the field's response): 61 s on 16 vCPUs (AMD EPYC).", "pydefect, finite-size charge corrections, 11 runs: 2 to 3 s each on 4 vCPUs, summing to 25 s.", "Its runs, timed or not, include those on the perfect crystal, and any on an element, but not those behind its hull of competing phases."]}}